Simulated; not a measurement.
{"property": "migration barrier of a dopant or an impurity", "host": "GeO2", "host_structure": "rutile", "guest": "La", "defect": "interstitial La", "charge": 3, "unpaired_electrons": 0, "choice_of_charge": "Only this charge was tried. It needn't be the stable one at a given Fermi level.", "definition": "The highest point of the lowest path that was found on which the guest can travel without end in at least one direction, counted from the defect's lowest form (a form is a relaxed local minimum), at a fixed charge and spin. As for diffusion in equilibrium, the path needn't pass through that form, though a guest that starts there has to get out of it first. The guest may take a host atom's site while that atom stays beside it (within 3.3 Å for the lowest form, unless the path has a lower one, and about 4.7 Å on the way, or 0.3 Å more in the larger cell). It leaves out the energy to form the defect, and any trapping at others.", "method": "Plane-wave PAW DFT in our DFT code, on the host's r²SCAN lattice, with the supercell fixed and all atoms free. Forms were relaxed from many starts and joined by climbing-image elastic bands, in r²SCAN at 420 eV, in 96 sites with one mean-value k-point. The search then went on from its low forms and hops in 288 sites with one mean-value k-point. In all it took 100 relaxations and 67 bands in r²SCAN. r²SCAN's barrier is from single points on the deciding structures, at 520 eV with 2×2×2 k-points. HSE06's adds to each of those the change from r²SCAN to HSE06 in the 96-site cell, where both relaxed the forms and the bands. HSE06 had no search of its own. The barrier has no spin polarisation. Single points at 420 eV, with the searches' k-points, then tested the lowest form and the highest saddle against r²SCAN's triplet and, if that lay under 2.5 eV above, against a start with opposite spins. Warnings about magnetism can come from those. A charged cell has a uniform background, and no correction, which would nearly cancel in a barrier. There is no zero-point, thermal, spin–orbit or added dispersion term.", "known_errors": "Against measured barriers of interstitials, r²SCAN missed 13 in covalent semiconductors, mostly silicon, by 0.11 eV on average (at worst 0.75 too low); 5 of H, Li and He in TiO₂, SnO₂ and In₂O₃ by 0.42 eV on average (at worst 1.15 too low); and 10 loosely measured ones, most in nitrides, by 0.43 eV on average (at worst 1.15 too low). HSE06 did about as well. None was of a halogen or in HfO₂, ZrO₂ or Al₂O₃, and a measured barrier can include trapping or be along a harder direction. The search can miss a lower form or path. A second one, with other random starts and twice the effort, moved 3 of 97 barriers by over 0.1 eV. VASP, on the same structures, came within 0.02 eV of 18 r²SCAN barriers of closed-shell defects in hosts with a gap, on average, and 0.11 at worst.", "doubts": ["Some of these results are doubtful; see the notes after them."], "migration_barrier_eV": {"r2SCAN": 2.29, "HSE06": 2.27}, "r2SCAN_barrier_is_for_travel": "in all three dimensions", "directions": {"about": "These are r²SCAN's as relaxed, and those by extent count from form A. Directions and planes are in the conventional cell, and stand for their equivalents, which together may span more dimensions than one path does. All but the lowest had a lighter search, and so are upper bounds.", "r2SCAN_barriers_by_extent_of_travel_eV": {"in all three dimensions": 2.3}}, "path": {"about": "Structures and energies here are r²SCAN's as relaxed, before the final single points, and energies count from form A. A letter stands for all of a form's copies by symmetry, and a hop may be taken either way. Up to five of the lowest forms are listed, with those on the path. Other atoms than those named may lie well off their sites.", "forms": {"A": {"r2SCAN_energy_eV": 0.0, "is": "La between the sites, with a displaced Ge atom 3.0 Å from it. Nearest to the guest are 3 O at 2.10 to 2.14 Å and 3 O at 2.42 to 2.60 Å."}, "B": {"r2SCAN_energy_eV": 0.55, "is": "La 0.8 Å from a site of Ge, with a displaced Ge atom 3.2 Å from it. Nearest to the guest are 3 O at 2.11 to 2.14 Å and 4 O at 2.49 to 2.57 Å."}, "C": {"r2SCAN_energy_eV": 0.56, "is": "La 0.6 Å from a site of Ge, with a displaced Ge atom 3.2 Å from it. Nearest to the guest are 7 O at 2.12 to 2.62 Å."}, "D": {"r2SCAN_energy_eV": 2.2, "is": "La between the sites. Nearest to the guest are 4 O at 2.19 Å and 4 O at 2.55 to 2.56 Å."}}, "hops": [{"hop": 1, "between": ["A", "A"], "largest_moves": "La by 2.2 Å, Ge by 1.8 Å and Ge by 1.8 Å", "r2SCAN_energies_along_it_eV": [0.0, 0.74, 1.6, 2.3, 2.23, 2.22, 1.26, 0.29, 0.0], "is_the_highest": true}], "a_sequence_of_hops_that_repeats": [1], "at_the_highest_saddle": "Nearest to the guest are 6 O at 2.05 to 2.52 Å."}, "r2SCAN_as_relaxed_by_sites_in_the_supercell_eV": {"96": 2.61, "288": 2.3, "96, for the larger cell's form and saddle": 2.61}, "structures": {"about": "The cells are the host's r²SCAN ones. The atoms are those within 4.5 Å of the guest, in Å from it, as r²SCAN relaxed them. The saddle needn't lie beside the lowest form.", "space_group": "P4_2/mnm (136)", "conventional_cell_ang": [[4.41, 0.0, 0.0], [0.0, 4.41, 0.0], [0.0, 0.0, 2.87]], "supercell_ang": [[8.821, 8.821, 8.609], [8.821, -8.821, -8.609], [-8.821, 8.821, -8.609]], "lowest_form": ["La 0.00 0.00 0.00", "O -2.08 0.26 0.00", "O 1.10 -0.20 1.82", "O 1.10 -0.20 -1.82", "O 1.34 2.02 0.00", "O -0.90 -2.02 -1.38", "O -0.90 -2.02 1.38", "O 1.45 -2.30 0.00", "O -0.92 2.41 1.38", "O -0.92 2.41 -1.38", "O 3.01 0.33 0.00", "Ge 2.31 1.24 1.52", "Ge 2.31 1.24 -1.52", "Ge -0.15 -3.03 0.00", "Ge -0.03 -1.04 2.93", "Ge -0.03 -1.04 -2.93", "O -1.48 0.27 2.79", "O -1.48 0.27 -2.79", "Ge -2.54 1.24 1.45", "Ge -2.54 1.24 -1.45", "Ge -0.12 3.42 0.00", "O 1.34 2.09 2.89", "O 1.34 2.09 -2.89", "O -3.28 2.20 0.00", "O 1.28 -2.45 2.85", "O 1.28 -2.45 -2.85", "O -3.24 -2.32 0.00", "O -3.85 -0.11 1.49", "O -3.85 -0.11 -1.49", "Ge 2.33 -3.20 1.48", "Ge 2.33 -3.20 -1.48", "O 3.54 -1.84 1.45", "O 3.54 -1.84 -1.45", "Ge -2.51 -3.19 -1.49", "Ge -2.51 -3.19 1.49", "O 3.16 0.43 2.95", "O 3.16 0.43 -2.95", "O -1.59 -4.09 0.00", "Ge -0.09 3.35 2.86", "Ge -0.09 3.35 -2.86", "O 0.78 -0.16 4.36", "O 0.78 -0.16 -4.36"], "highest_saddle": ["La 0.00 0.00 0.00", "O 0.66 1.71 -0.91", "O 1.03 -1.62 1.08", "O -2.09 0.50 0.78", "O -1.40 -1.83 -0.58", "O 0.44 0.87 2.26", "O 0.76 -1.20 -2.08", "O -1.82 0.49 -1.99", "O 2.58 0.53 0.81", "Ge 1.73 -0.50 2.35", "Ge -0.49 -2.79 0.88", "Ge -2.93 -0.35 -0.62", "Ge -0.44 2.07 -2.19", "O -1.35 -1.73 2.22", "O -1.54 2.80 -0.75", "Ge 3.23 -0.17 -0.65", "Ge -0.75 3.16 0.75", "Ge -0.49 -2.59 -2.07", "O 2.66 0.55 -2.13", "Ge -2.77 -0.38 2.22", "O 0.36 -3.50 -0.63", "O 0.95 3.35 0.82", "O 3.06 -1.88 -0.63", "O 0.38 1.07 -3.53", "O -1.42 2.71 2.28", "Ge 1.62 -0.40 -3.45", "O -3.67 -1.27 0.81", "Ge -0.42 1.74 3.60", "O 0.89 -1.31 3.77", "O -1.86 0.49 3.63", "O -1.40 -1.73 -3.49", "O 3.07 2.81 -0.65", "O 0.78 3.55 -2.18", "O 3.17 -1.71 2.25", "O 0.27 -3.61 2.33", "O -4.15 1.03 -0.65", "O -3.60 -1.21 -2.07", "Ge -2.67 -0.33 -3.47", "O -1.89 -3.98 0.82"]}, "notes_on_the_results": {"doubts": ["r²SCAN's barrier changed by -0.31 eV from the smaller supercell to the larger, so it may not be converged in the cell's size.", "In r²SCAN a form with the displaced host atom further from the guest, or the host further rearranged, lies up to 0.1 eV below the lowest compact form. It isn't the zero here, so the barrier may be too low by that much, or the defect may break up before it travels."]}, "warnings_in_any_run_including_those_set_aside": {"cutoff_below_recommended": "The cutoff of 420 eV is below the recommended 500 eV.", "neb_end_point": "The last end point is at least 0.210 eV higher than another geometry on the same side of the energy maximum, so the barrier from this end point is underestimated.", "lost_moment": "An atom or the cell lost its initial magnetic moment."}, "run_times": ["a first look at one charge, with several r²SCAN relaxations side by side, in our DFT code (97 atoms): 232 s on 16 vCPUs (AMD EPYC).", "a stretch of the search, which is many r²SCAN relaxations and elastic bands, in our DFT code, 3 runs (97 to 289 atoms): 909 to 6,413 s each on 16 vCPUs (AMD EPYC).", "r²SCAN single point, in our DFT code, 2 runs (97 atoms): 17 to 18 s each on 16 vCPUs (AMD EPYC).", "r²SCAN single point, at the higher cutoff and on the finer mesh, in our DFT code, 3 runs (289 atoms): 355 to 393 s each on 16 vCPUs (AMD EPYC).", "relaxations in r²SCAN and then in HSE06, in our DFT code (97 atoms): 90 s on 16 vCPUs (AMD EPYC).", "elastic bands in r²SCAN and then in HSE06, with their ends' relaxations, in our DFT code, 2 runs (97 atoms): 530 to 674 s each on 16 vCPUs (AMD EPYC).", "HSE06 single point, in our DFT code (97 atoms): 51 s on 16 vCPUs (AMD EPYC).", "r²SCAN single points that test a closed shell against spin-polarised states, in our DFT code, 3 runs (97 to 289 atoms): 44 to 392 s each on 16 vCPUs (AMD EPYC)."]}